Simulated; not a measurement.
{"formula": "CaFeSbO5", "space_group": "C2/c", "property": "refractive index and optical absorption", "method": {"name": "r²SCAN+U by independent particles, moved to HSE06's gap, without excitons, local fields, phonons or spin–orbit coupling", "program": "dft", "known_error": "We have no test on magnets, and in our tests on 54 other crystals with direct gaps over 1.2 eV, it missed the refractive index measured below the gap by 3% on average."}, "notes": ["In a magnet one shift for all transitions is crude, and those within an ion's own shell, which colour many such crystals, are missing. If p, d or f levels of Sb form a band edge, spin–orbit coupling mixes them, which can brighten a weak or forbidden transition, though not one that parity forbids, and can shrink the spread between polarisations.", "The onsets share the error of HSE06's gap. In our tests on 44 magnetic insulators of 3d metals, HSE06 missed the measured gap, mostly an edge of absorption, by 0.7 eV on average, and was usually too wide.", "The remaining notes are on the crystal's structure and ground state.", "In our tests on oxides, the gap in r²SCAN with a U missed measured ones by 0.5 eV on average, and was about as often too wide as too narrow.", "r²SCAN+U can choose the wrong magnetic order, or give one to a crystal that really has none."], "structure": {"cell": {"a": 6.744, "b": 9.213, "c": 7.348, "beta": 113.82}, "sites": [["Ca", "4e", 0, 0.3315, 0.25], ["Fe", "4e", 0, 0.6838, 0.25], ["Sb", "4a", 0, 0, 0], ["O", "4e", 0, 0.078, 0.25], ["O", "8f", 0.106, 0.1984, 0.6019], ["O", "8f", 0.1929, 0.4495, 0.9229]], "relaxed_in": "r²SCAN+U (U = 2.5 eV on Fe)", "starting_structure": "a calculated one from the Alexandria database"}, "values": {"refractive_index_at_long_wavelengths": 1.9, "electronic_permittivity": 3.6, "refractive_index_at_589_nm": 1.94, "refractive_index_at_589_nm_by_polarisation": {"at 27° from c": 1.9, "at 51° from a": 1.94, "along b": 1.99}, "birefringence_at_long_wavelengths": 0.075, "birefringence_at_589_nm": 0.084, "abbe_number": 28, "onset_of_direct_absorption_at_1_per_μm_eV": 4.28, "onset_above_band_gap_eV": 0.26, "onset_of_direct_absorption_at_10_per_μm_eV": 4.72, "direct_absorption_at_589_nm_per_μm": 0, "efficiency_of_an_ideal_solar_cell_0.5_μm_thick_by_direct_absorption_percent": 0.0}, "ground_state": {"method": "r²SCAN+U", "program": "dft", "energy_above_hull_meV_per_atom": 42, "magnetic_order": "antiferromagnetic"}, "notes_on_the_results": {"notes": ["Every transition is moved up by 1.03 eV, which makes the least direct gap 4.02 eV, as in HSE06. That is also its band gap.", "The transition across r²SCAN+U's least direct gap is forbidden or nearly so: its Kane energy 2|p|²/m is under 0.01 eV. The first transition at that point whose mean Kane energy is 1 eV or more lies 1.58 eV higher.", "Some polarisation reaches 1 per μm at 4.24 eV, and at 4.53 eV all of them do, a spread of 0.29 eV. The first polarisation lies at 4° from c and the last along b, 90° apart.", "Up to 11 eV, the mean ε₂, smoothed, has peaks of 3.0 at 5.7 eV and 3.4 at 9.8 eV."]}, "run_times": {"this_property": ["HSE06 single point with band energies (32 atoms, 3×3×3 k-mesh, bands at 7 k-points, spin-polarised): 1.7 min on 16 vCPUs (Intel Xeon).", "r²SCAN+U single point with independent-particle optics, 2 runs (32 atoms, 96 k-points, spin-polarised): 65 s (1 k-point for the optics, 89 empty bands) and 48 min (132 empty bands) on 16 vCPUs.", "Together these used 14 vCPU-hours."]}}